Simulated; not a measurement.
{"step": "Ru(dmbd)* → Ru(CH3C(CH2)C(CH2)CH2)* + H*", "abbreviations": {"dmbd": "2,3-dimethylbutadiene, C6H10"}, "face": "CsCl-type RuSi(110)", "about": "Part of a network of reactions for the thermal atomic layer deposition of RuSi on itself. The slab was cut from the crystal at rev-vdW-DF2's lattice (a = 2.931 Å), and is 6.3 Å thick, with its lowest 50% of atoms held and Ru and Si outermost. In rev-vdW-DF2 it had the lowest surface energy of 8 endings of 5 low-index faces that aren't polar, each in its smallest cell, at chemical potentials midway between those of the film's equilibria with its two neighbouring solids. In rev-vdW-DF2's tests of this slab with Cl, CO and an adatom, a finer k-mesh than the energies' moved an energy of adsorption by up to 0.03 eV (1.5%), a wider cell (where the site was the same) by 0.02 eV (1.1%), and more held layers by 0.04 eV (2.2%), where the percentages are of those energies' mean size. The film is taken to be this form of the crystal, though it may grow in another, or be amorphous.", "method": "Plane-wave PAW DFT in our DFT code. rev-vdW-DF2 made the structures and vibrations, from starts that learned potentials proposed, and r²SCAN+rVV10, optB88-vdW and RPBE are single points on those structures. optB88-vdW is close kin to rev-vdW-DF2, so their agreement shows little, and RPBE has no dispersion, so it binds large fragments too weakly. A star marks what is adsorbed. Each fragment is alone in its cell on a clean face, where a film that grows is crowded and rough. Energies are electronic, with no zero-point energy unless they say so. The slab is Ru32Si32, with its lowest 32 atoms held, in a cell of 0.97 nm² by 25 Å, with a dipole correction. Its k-mesh is 2×2 shifted for structures and 3×3 for energies, which are extrapolated from a Gaussian smearing of 0.2 eV. Each energy had a search for lower electronic states. rev-vdW-DF2's also tested for a magnet, and the other methods have spin only where it found one. Wavenumbers are with the slab held still, so by the reduced mass the stretch of a bond to one of its atoms is too low, by up to about half where that atom is much the lighter. Reactants and products are each at their lowest found, and apart, from runs that aren't among those timed here. Atoms count as bonded within 1.22 times the sum of their covalent radii plus 0.1 Å, and hollows of different stacking aren't told apart.", "search": "The learned potential PET-MAD began 18 scans and 40 guesses with the bonds half made, and refined the lowest, which it also tried at 24 other places. Another learned potential climbed from 32 copies of the lowest tops. DFT tried 3 of the lowest paths, and a lower one may exist. Moves between sites and conformers are taken to be faster than the step. One calculator jumped between all these structures, which is the likely cause of any warning on its trajectory's energy.", "known_errors": ["Against 15 barriers of small molecules on Ru, Rh, Ir and NiAl, derived from measurements (three are those of functionals that match molecular beams, one of them RPBE), the mean absolute error was 0.41 eV (46% of the mean size) in rev-vdW-DF2, 0.50 (55%) in r²SCAN+rVV10, 0.35 (39%) in optB88-vdW and 0.16 (18%) in RPBE. On average rev-vdW-DF2 put the 7 from the gas 0.56 eV (77%) too low, the 5 splittings on the surface 0.29 eV (31%) too low and the 3 recombinations 0.28 eV (22%) too high. In rev-vdW-DF2, 29 differences between them of over 0.2 eV (0.87 on average) were 58% off, and 86% had the right sign. So rev-vdW-DF2 missed our pass mark (0.2 eV and 25%, with differences under 50% off and 85% right in sign). RPBE met it. Trends between faces are barely tested. No measured case had a halogen, a precursor or a large ligand, or was on Mo or a silicide.", "In all 26 whole reactions that were checked against tabulated enthalpies (of metal halides, carbonyls and RuO₄), all four methods put the way from the gaseous precursor to the film too far uphill, by a mean 1.6 to 1.9 eV a molecule (47% to 57% of the mean size). Their spread doesn't show this error, and how it's shared among the steps is unknown.", "A random 162 steps were searched again on PET-MAD alone, about three times as hard and from another seed. In rev-vdW-DF2 its top was over 0.1 eV lower (about 14% of a typical barrier) in 24, and that much higher in 11. Only 10 of the lower ones were converged saddles that lead to the products, and those were at most 0.5 eV lower.", "As a test of the program alone, VASP made r²SCAN+rVV10 single points on the same structures for 1099 steps of smaller fragments without spin. Its barriers differed from our DFT code's by a mean 0.004 eV (0.6% of their mean size), and by at most 0.03."], "outcome": "The top is a saddle that was converged on DFT's forces, with a negative curvature along its mode. DFT relaxations from its two sides gave the structures before and after it. Those could stop at 0.05 eV/Å, so either may be a shelf and no true minimum.", "top_above_the_reactants_eV": {"rev-vdW-DF2": 1.02, "r²SCAN+rVV10": 1.06, "optB88-vdW": 1.15, "RPBE": 1.05, "range": "0.13 eV, 12% of their mean size (0.13 eV without RPBE)"}, "reaction_energy_eV": {"rev-vdW-DF2": 0.38, "r²SCAN+rVV10": 0.43, "optB88-vdW": 0.5, "RPBE": 0.77, "range": "0.39 eV, 75% of their mean size (0.12 eV without RPBE)", "signs": "agree"}, "rates": {"about": "By transition-state theory, at kT/h over the highest in free energy of the top and the two sides, with no tunnelling, diffusion or count of equivalent paths. Where two fragments meet, a constant is per site, and is to be multiplied by both coverages. The adsorbate's atoms vibrate harmonically on a rigid slab, with imaginary modes and those under 50 cm⁻¹ raised to that, which understates the entropy of what is loosely bound.", "°C": [200, 300, 400], "forward": {"rev-vdW-DF2_zero_point_change_to_the_top_eV": -0.14, "rev-vdW-DF2_prefactor_over_the_top_at_300_°C_per_s": "4.0e+12", "log10_rate_constant_per_s": {"rev-vdW-DF2": [3.1, 4.8, 6.0], "r²SCAN+rVV10": [2.7, 4.5, 5.7], "optB88-vdW": [1.7, 3.6, 5.0], "RPBE": [2.8, 4.5, 5.8], "range": [1.4, 1.2, 1.0], "range_without_RPBE": [1.4, 1.2, 1.0]}}, "backward": {"rev-vdW-DF2_zero_point_change_to_the_top_eV": -0.01, "rev-vdW-DF2_prefactor_over_the_top_at_300_°C_per_s": "4.3e+13", "log10_rate_constant_per_s": {"rev-vdW-DF2": [6.9, 8.1, 8.9], "r²SCAN+rVV10": [6.9, 8.1, 9.0], "optB88-vdW": [6.7, 7.9, 8.8], "RPBE": [10.7, 11.3, 11.6], "range": [4.0, 3.4, 2.8], "range_without_RPBE": [0.2, 0.2, 0.2]}}}, "in_rev-vdW-DF2": {"apart": {"Ru(dmbd)*": "Ru to 2 Ru and 2 Si", "Ru(CH3C(CH2)C(CH2)CH2)*": "Ru to 2 Ru and 2 Si; C to 1 Ru", "H*": "H to 1 Ru"}, "along_the_path": {"before": {"eV_against_the_top_on_the_structures_mesh": -0.9, "parting_C6–H7_Å": 1.1, "bonded": "Ru to 2 Ru and 2 Si"}, "top": {"eV_against_the_top_on_the_structures_mesh": 0.0, "parting_C6–H7_Å": 1.48, "bonded": "Ru to 2 Ru and 2 Si"}, "after": {"eV_against_the_top_on_the_structures_mesh": -0.41, "parting_C6–H7_Å": 2.55, "bonded": "Ru to 2 Ru and 2 Si; H to 1 Ru"}}, "at_the_top": {"bonds_to_the_slab_Å": {"Ru1–Si(s)": [2.43, 2.43], "Ru1–Ru(s)": [2.71, 2.99]}, "own_bonds_Å": {"Ru1–C2": 2.23, "Ru1–C5": 2.04, "C2–C5": 1.43, "Ru1–C6": 2.29, "C5–C6": 1.47, "Ru1–H7": 1.78, "Ru1–C10": 2.18, "C5–C10": 1.48, "Ru1–C11": 2.28, "C10–C11": 1.42, "C10–C14": 1.5}, "bader_charge_e": 0.0, "bader_charges_e": {"Ru1": 0.14, "C2": -0.11, "C5": -0.09, "C6": -0.08, "C10": -0.07, "C11": -0.12, "C14": 0.04}, "work_function_eV": {"clean": 5.14, "with_it": 3.9}, "d_band_centre_of_the_bonded_atoms_when_clean_eV": -1.33, "largest_move_of_a_slab_atom_Å": 0.13, "wavenumbers_cm-1": "879i 49 58 66 111 126 141 164 195 275 309 330 384 423 431 472 502 530 686 726 757 787 884 898 912 925 962 979 1011 1017 1060 1178 1261 1327 1344 1369 1420 1431 1443 1455 1470 1523 2929 3000 3028 3037 3042 3051 3109 3128 3139", "structure_Å": "Ru1 0.00 0.00 1.82; C2 0.26 1.67 3.27; H3 1.16 2.25 3.09; H4 -0.64 2.24 3.48; C5 0.41 0.34 3.79; C6 1.64 -0.34 3.38; H7 1.54 -0.88 2.00; H8 2.53 0.29 3.27; H9 1.86 -1.33 3.80; C10 -0.79 -0.53 3.78; C11 -1.90 -0.01 3.07; H12 -2.19 1.04 3.09; H13 -2.71 -0.70 2.83; C14 -0.79 -1.94 4.29; H15 -1.10 -1.94 5.35; H16 0.19 -2.42 4.24; H17 -1.50 -2.55 3.73; Si(s) -1.11 -1.13 -0.03; Si(s) 0.71 1.46 0.01; Ru(s) -1.84 1.32 -0.13; Ru(s) 1.56 -1.08 -0.12"}}, "run_times": ["a search for a fragment's poses with the learned potential PET-MAD (81 atoms): 571 s on 16 vCPUs (AMD EPYC).", "a search for a step's saddles with the learned potential PET-MAD (81 atoms): 765 s on 16 vCPUs (AMD EPYC).", "rev-vdW-DF2 search for a saddle and its ends in our DFT code, with the learned potential PET-MAD choosing the steps, 2 runs (81 atoms): 513 to 917 s each on 16 vCPUs (AMD EPYC, Intel Xeon).", "rev-vdW-DF2 relaxation of a slab in our DFT code (64 atoms): 22 s on 16 vCPUs (AMD EPYC).", "rev-vdW-DF2 single point on a slab in our DFT code, with a search for lower electronic states, 3 runs (64 to 81 atoms): 13 to 305 s each on 16 vCPUs (AMD EPYC, Intel Xeon).", "r²SCAN+rVV10 single point on a slab in our DFT code, with a search for lower electronic states, 2 runs (64 to 81 atoms): 79 to 208 s each on 16 vCPUs (AMD EPYC, Intel Xeon).", "optB88-vdW single point on a slab in our DFT code, with a search for lower electronic states, 2 runs (64 to 81 atoms): 22 to 33 s each on 16 vCPUs (AMD EPYC).", "RPBE single point on a slab in our DFT code, with a search for lower electronic states, 2 runs (64 to 81 atoms): 19 to 26 s each on 16 vCPUs (AMD EPYC).", "searches for saddles and their ends with a learned potential, and not DFT (81 atoms): 28 s on one shared H100.", "rev-vdW-DF2 force constants of an adsorbate by finite differences in our DFT code, 3 runs (81 atoms): 395 to 534 s each on 16 vCPUs (AMD EPYC, Intel Xeon)."]}